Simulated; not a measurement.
{"formula": "CsAl3S5", "space_group": "P2_1/c", "property": "electric field gradients and quadrupole couplings", "method": {"name": "r²SCAN+rVV10", "program": "dft", "known_error": "In our tests on 74 crystals, 83 quadrupole couplings of various elements lay typically 10% from the measured ones, and within 25% four times in five, though small ones can be far off."}, "notes": ["The gradients are for atoms at rest. Vzz is the tensor's principal value of largest size. A coupling is the size of eQVzz/h, for the isotope's tabulated quadrupole moment Q (Stone, IAEA, INDC(NDS)-0833, 2021). A site's number counts its element's sites in the structure's order.", "The remaining notes are on the crystal's structure and ground state.", "The gap in r²SCAN+rVV10 is typically 20 to 30% too narrow, by our tests."], "caution": "Some of these results are doubtful; see the notes after them.", "values": {"sites": {"Cs": {"Vzz_1e21_V_per_m2": 4.77, "asymmetry": 0.63, "isotope": "133Cs", "quadrupole_coupling_size_MHz": 0.396, "highest_NQR_line_MHz": 0.081}, "Al1": {"Vzz_1e21_V_per_m2": 2.16, "asymmetry": 0.15, "Vzz_axis": "towards a neighbouring S", "isotope": "27Al", "quadrupole_coupling_size_MHz": 7.66, "highest_NQR_line_MHz": 2.29}, "Al2": {"Vzz_1e21_V_per_m2": 2.01, "asymmetry": 0.39, "Vzz_axis": "at 90° to its shortest bond (to S)", "isotope": "27Al", "quadrupole_coupling_size_MHz": 7.13, "highest_NQR_line_MHz": 2.08}, "Al3": {"Vzz_1e21_V_per_m2": -1.83, "asymmetry": 0.59, "Vzz_axis": "towards a neighbouring S", "isotope": "27Al", "quadrupole_coupling_size_MHz": 6.48, "highest_NQR_line_MHz": 1.83}, "S1": {"Vzz_1e21_V_per_m2": -6.97, "asymmetry": 0.89, "isotope": "33S", "quadrupole_coupling_size_MHz": 11.7, "highest_NQR_line_MHz": 6.57}, "S2": {"Vzz_1e21_V_per_m2": -6.38, "asymmetry": 0.95, "isotope": "33S", "quadrupole_coupling_size_MHz": 10.7, "highest_NQR_line_MHz": 6.1}, "S3": {"Vzz_1e21_V_per_m2": -7.09, "asymmetry": 0.65, "isotope": "33S", "quadrupole_coupling_size_MHz": 11.9, "highest_NQR_line_MHz": 6.35}, "S4": {"Vzz_1e21_V_per_m2": -6.23, "asymmetry": 0.11, "isotope": "33S", "quadrupole_coupling_size_MHz": 10.5, "highest_NQR_line_MHz": 5.24}, "S5": {"Vzz_1e21_V_per_m2": -3.99, "asymmetry": 0.11, "isotope": "33S", "quadrupole_coupling_size_MHz": 6.69, "highest_NQR_line_MHz": 3.35}}}, "structure": {"cell": {"a": 10.618, "b": 12.727, "c": 6.901, "beta": 91.24}, "sites": [["Cs", "4e", 0.1382, 0.0816, 0.3697], ["Al", "4e", 0.1662, 0.7006, 0.4825], ["Al", "4e", 0.3708, 0.0374, 0.8976], ["Al", "4e", 0.4859, 0.7229, 0.2649], ["S", "4e", 0.0632, 0.7005, 0.7625], ["S", "4e", 0.1835, 0.5361, 0.3727], ["S", "4e", 0.3371, 0.1894, 0.7516], ["S", "4e", 0.3599, 0.7138, -0.003], ["S", "4e", 0.4544, 0.0508, 0.2105]], "relaxed_in": "r²SCAN+rVV10", "starting_structure": "a guess, made by putting other elements into another crystal's structure, and relaxing or resizing it with learned potentials"}, "ground_state": {"method": "r²SCAN+rVV10", "program": "dft", "energy_above_hull_meV_per_atom": 0, "magnetic_order": "none"}, "notes_on_the_results": {"notes": ["By Löwdin's projections, Al1's p orbital along the axis of Vzz holds 0.50 electrons, and the two across it 0.55 each on average; Al2's p orbital along the axis of Vzz holds 0.52 electrons, and the two across it 0.54 each on average; Al3's p orbital along the axis of Vzz holds 0.55 electrons, and the two across it 0.52 each on average. These counts move charge from anions to cations, so they compare only between sites with like neighbours, and to about 0.03 electron. In our tests an imbalance of under 0.2 electron followed the gradient poorly.", "Where the asymmetry is near 1, Vzz's sign and axis say little."]}, "run_times": {"this_property": ["r²SCAN+rVV10 single point with electric field gradients (36 atoms, 54 k-points): 24 s on 16 vCPUs (Intel Xeon).", "r²SCAN+rVV10 single point (36 atoms, 54 k-points): 38 s on 16 vCPUs (Intel Xeon).", "Together these used 17 vCPU-minutes."]}}